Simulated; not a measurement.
{"formula": "AgCuCrF6", "space_group": "C2/c", "property": "Bader charges", "method": {"name": "r²SCAN+U (U = 3 eV on Cu and 1 eV on Cr), with Bader's analysis of the density", "program": "our DFT code", "known_error": "In our tests on over 100 crystals, our DFT code's and VASP's mean charges of an element differed by 0.01 e in the median, and by about 0.3 e at most, in perchlorates, where our DFT code's match a calculation with all the electrons."}, "notes": ["A Bader charge is not an oxidation state: in a salt it's usually smaller, and in an alloy it also counts how the atoms share the space.", "Our own script averages the atoms' charges, and gives any maximum of the density on a bond between two like atoms of a non-metal or metalloid to those atoms.", "The remaining notes are on the crystal's structure and ground state.", "In our tests on five chlorides and bromides, the gap in r²SCAN with a U was up to 1.5 eV too narrow. We have tested no fluoride, whose gap may be several eV too narrow.", "r²SCAN+U can choose the wrong magnetic order, or give one to a crystal that really has none.", "Where Cu is beyond divalent, the gap and the moments can be false: r²SCAN with a U gave both to LaCuO₃, whose films are paramagnetic metals (Wang et al., arXiv:2504.07369, 2025).", "With a U, an order of the d orbitals can distort a crystal far more than it really does."], "values": {"mean_charges_e": {"Ag": 0.86, "Cu": 1.44, "Cr": 2.05, "F": -0.72}, "mean_basin_volumes_Å3": {"Ag": 20.2, "Cu": 9.1, "Cr": 7.5, "F": 14.2}}, "structure": {"cell": {"a": 5.166, "b": 9.226, "c": 10.294, "beta": 90.63}, "sites": [["Ag", "4a", 0, 0, 0], ["Cu", "4e", 0, 0.3299, 0.25], ["Cr", "4e", 0, 0.6645, 0.25], ["F", "8f", 0.1407, 0.4881, 0.6494], ["F", "8f", 0.185, 0.1868, 0.6528], ["F", "8f", 0.2, 0.1777, 0.1407]], "relaxed_in": "r²SCAN+U (U = 3 eV on Cu and 1 eV on Cr)", "starting_structure": "a calculated one from the Alexandria database"}, "ground_state": {"method": "r²SCAN+U", "program": "our DFT code", "energy_above_hull_meV_per_atom": 32, "magnetic_order": "antiferromagnetic"}, "notes_on_the_results": {"notes": ["The remaining notes are on the crystal's structure and ground state.", "The crystal's relaxation began in space group P-31c with 18 atoms in the primitive cell, and didn't keep that symmetry."]}, "run_times": {"this_property": ["Our DFT code, r²SCAN+U single point with Bader charges (36 atoms, 80 k-points, spin-polarised): 87 s on 16 vCPUs (AMD EPYC)."]}}